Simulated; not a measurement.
{"formula": "Zr2Fe5B4", "space_group": "Fmmm", "property": "optical response and colour of a metal", "method": {"name": "r²SCAN", "program": "dft", "known_error": "In our tests on 21 metals, its reflectance near 633 nm missed the measured one by 4 percentage points in the median, but by 19 to 28 in copper, TiN and AuAl₂, and in an earlier test by 38 in VN."}, "notes": ["The spectrum is that of independent particles, without local fields or spin–orbit coupling. The free electrons' damping isn't calculated, but taken as 0.1 eV. The transitions between bands are smeared by 0.1 eV, and their lifetimes, which would smooth peaks and dips, are left out.", "A reflectance is a flat surface's at normal incidence, and the colour is that of its mirror reflection in daylight. They and ε are means over polarisations. The film is free-standing and has that mean ε, and the sunlight is AM1.5G. The sphere is far smaller than the wavelength, and a value for a range is a mean over photon energy.", "These are the figures of the magnetic order that is given, and can change much with that order. The plasma energy and colour can be far off if the moments are false.", "The lowest plasmon is taken as the first energy at which ε₁ rises through zero with an ε₂ under 2, or under 5 if that zero is sharp. The strongest peak of energy loss can lie far higher. Over 8 eV ε₁ often grazes zero, so the plasmon can be many eV wide, and another zero could have counted. Its energy hasn't been tested against measurement.", "The remaining notes are on the crystal's structure and ground state.", "r²SCAN puts the magnetic metals Cr, Fe and Co too low in energy beside many of their compounds, so one that has been made can seem unstable, most of all where that element is among its competing phases.", "r²SCAN can give a metal moments that are too large, or that the real one lacks, and can choose the wrong order."], "structure": {"cell": {"a": 4.877, "b": 9.182, "c": 10.817}, "sites": [["Zr", "8i", 0, 0, 0.3502], ["Fe", "4a", 0, 0, 0], ["Fe", "8e", 0.25, 0.25, 0], ["Fe", "8f", 0.25, 0.25, 0.25], ["B", "16m", 0, 0.1406, 0.1416]], "relaxed_in": "r²SCAN", "starting_structure": "a calculated one from the Alexandria database"}, "values": {"unscreened_plasma_energy_of_free_electrons_eV": 2.94, "least_unscreened_plasma_energy_over_polarisations_eV": 2.68, "polarisation_of_plasmon_and_onset": "along b", "lowest_plasmon_eV": 19.86, "interband_onset_eV": null, "reflectance_percent": {"450 nm": 50, "550 nm": 50, "633 nm": 53, "650 nm": 53}, "permittivity_at_633_nm": {"ε1": 2.9, "ε2": 21}, "interband_ε2": {"0.5 eV": 63, "0.75 eV": 43, "1 eV": 31, "1.25 eV": 24, "1.5 eV": 24, "2 eV": 21, "3 eV": 14, "5 eV": 9.6}, "colour_CIELAB": {"L*": 76, "a*": 2, "b*": 1, "C*": 2}, "sunlight_absorbed_by_an_opaque_piece_percent": 46, "daylight_through_a_10_nm_film_percent": 24, "width_of_hyperbolic_range_eV": 0.0, "absorption_of_a_small_sphere_in_water_um2_per_um3": {"400 to 700 nm": 14, "700 to 1350 nm": 5.1}, "mean_interband_ε2_from_800_to_2500_nm": 34}, "ground_state": {"method": "r²SCAN", "program": "dft", "energy_above_hull_meV_per_atom": 248, "magnetic_order": "ferrimagnetic"}, "notes_on_the_results": {"notes": ["The free electrons' plasma energy is 2.94 eV (2.9 along a, 3.2 along b and 2.7 along c). The plasmon is given for light polarised along b, where the crystal conducts best. That polarisation's ε₁ first rises through zero at 1.36 eV, but with an ε₂ of 24 that is too damped to count as a plasmon. The lowest zero that is sharp, or has little loss, is the plasmon at 19.86 eV.", "For light polarised along b, the ε₂ of the transitions between bands is already over 1 at 0.3 eV, the lowest energy that is looked at, so no onset is given. A clear window, in which it stays under 1 just above the plasmon, is looked for only where the plasmon lies under 5 eV.", "At 633 nm, by axis, ε is 5.6 + 19i along a, −0.65 + 19i along b and 3.8 + 25i along c. Depending on the polarisation, it reflects 49% along a, 54% along b and 55% along c, a contrast of 6 points.", "The absorption of a small sphere of it in water has no strong, clear peak between 0.5 and 5 eV, but rises to 46 μm² per μm³ by 5 eV. The sphere's plasmon needs ε₁ near −3.5 and a small ε₂.", "From 5.71 eV to 6.71 eV, ε₁ is negative for one polarisation and positive for another, and that is the widest of several such stretches. But to count as hyperbolic it has to be larger in size than ε₂ in both, and no such range is 0.05 eV wide. Within that stretch it comes nearest at 6.04 eV, where ε is 0.86 + 9.3i along a, 1.5 + 8.4i along b and −1.4 + 8.7i along c."]}, "run_times": {"this_property": ["r²SCAN single point with independent-particle optics (11 atoms, 720 k-points, 180-point k-mesh for the optics, 138 bands, k·p interpolation between the k-points, spin-polarised): 72 s on 16 vCPUs (Intel Xeon)."]}}